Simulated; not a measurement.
{"formula": "MgFe3Rh4", "space_group": "Pmmm", "property": "relaxed structure and formation energy", "method": {"name": "r²SCAN", "program": "dft", "known_error": "On magnetic metals in our tests, it missed measured formation enthalpies by 0.08 eV per atom and volumes by 2% on average. Its competing phases and elements may have used any of our builds. Put on one zero, their energies agreed within 0.13 meV per atom in nine of ten, but about one magnetic run in fifty ended in another state."}, "notes": ["A learned potential took the relaxation's first steps, and DFT finished it. No distortion of lower symmetry was looked for, except any that an order of spins or orbitals brings, so the crystal may be unstable against one.", "The hull is built from a list of measured and predicted phases of these elements, in the same method. Most of those were relaxed by a learned potential and then loosely by DFT, which in a few left the potential's cell as it was.", "In our tests the cohesive energies of 22 transition metals missed by 0.4 eV per atom on average, and a compound carries its elements' errors in proportion.", "The states at the Fermi level are averaged over about 0.1 eV.", "A label such as Fe1 counts that element's sites, in the structure's order.", "The formation energy is relative to hcp Mg, ferromagnetic bcc Fe and fcc Rh.", "r²SCAN puts the magnetic metals Cr, Fe and Co too low in energy beside many of their compounds, so one that has been made can seem unstable, most of all where that element is among its competing phases. In our tests, the formation energies of CoSb, Co₂P, Zr₂Co, HfCo₂, FeGe, FeSi and Cr₃Si lay about 0.1 to 0.2 eV per atom above measured ones, but those of Pt's alloys with Cr or Fe (CrPt₃, FePt, FePt₃ and Fe₃Pt) lay about as far below.", "The calculation leaves out spin–orbit coupling, which is strong on Rh, and can change or remove the moments, and with them the order and any gap.", "r²SCAN can give a metal moments that are too large, or that the real one lacks, and can choose the wrong order."], "values": {"formation_energy_eV_per_atom": -0.335, "energy_above_hull_meV_per_atom": 10, "cohesive_energy_eV_per_atom": 5.02, "band_gap_eV": 0.0, "states_at_fermi_level_per_eV_per_atom": 0.29, "unenhanced_sommerfeld_coefficient_mJ_per_K2_per_mol_of_atoms": 0.69, "density_g_per_cm3": 9.15, "volume_Å3_per_atom": 13.69, "magnetic_order": "ferromagnetic", "kind_of_order_is_decided_in_this_method": true, "net_moment_μB_per_formula_unit": 13.66, "dimensions_of_bonding": 3, "is_polar": false, "nearest_neighbours_Å": {"Fe–Rh": 2.54, "Mg–Rh": 2.61}, "neighbours": {"Mg": "8 Rh (4 at 2.61 and 4 at 2.68 Å), 4 Fe at 3.00 Å and 2 Mg at 3.01 Å", "Fe1": "8 Rh (4 at 2.54 and 4 at 2.61 Å) and 6 Fe (2 at 3.01 and 4 at 3.03 Å)", "Fe2": "8 Rh (2 at 2.59, 4 at 2.61 and 2 at 2.62 Å), 2 Mg at 3.00 Å and 4 Fe (2 at 3.01 and 2 at 3.03 Å)", "Rh1": "4 Fe at 2.59 Å, 4 Mg at 2.61 Å and 6 Rh (2 at 3.01 and 4 at 3.08 Å)", "Rh2": "8 Fe (4 at 2.61 and 4 at 2.62 Å) and 6 Rh (4 at 2.96 and 2 at 3.01 Å)", "Rh3": "6 Fe (2 at 2.54 and 4 at 2.61 Å), 2 Mg at 2.68 Å and 6 Rh (2 at 2.96, 2 at 3.01 and 2 at 3.08 Å)"}, "lowest_mixture_of_other_formulas": [{"formula": "MgFe2Rh3", "space_group": "P4/mmm", "share_of_atoms": 0.5, "formation_energy_eV_per_atom": -0.373, "structure_is_from": "Alexandria"}, {"formula": "MgFe5Rh6", "space_group": "Immm", "share_of_atoms": 0.5, "formation_energy_eV_per_atom": -0.308, "structure_is_by_analogy": true}], "energy_above_that_mixture_meV_per_atom": 6}, "structure": {"cell": {"a": 3.006, "b": 4.273, "c": 8.527}, "sites": [["Mg", "1a", 0, 0, 0], ["Fe", "1c", 0, 0, 0.5], ["Fe", "2r", 0, 0.5, 0.2478], ["Rh", "1f", 0.5, 0.5, 0], ["Rh", "1h", 0.5, 0.5, 0.5], ["Rh", "2s", 0.5, 0, 0.2604]], "relaxed_in": "r²SCAN", "before_relaxation": {"source": "a calculated one from the Alexandria database", "space_group": "Pmmm", "cell": {"a": 3.018, "b": 4.298, "c": 8.595}, "sites": [["Mg", "1a", 0, 0, 0], ["Fe", "1c", 0, 0, 0.5], ["Fe", "2r", 0, 0.5, 0.2489], ["Rh", "1f", 0.5, 0.5, 0], ["Rh", "1h", 0.5, 0.5, 0.5], ["Rh", "2s", 0.5, 0, 0.2594]]}}, "notes_on_the_results": {"notes": ["The crystal lies 10 meV per atom above another structure of this formula, one built by analogy with a form of MgRh₄Zn₃, in space group R-3m. That structure has a formation energy of −0.345 eV per atom and 13.7 Å³ per atom, and is listed with 8 atoms in its primitive cell. On its own mesh of k-points, that structure's gap is zero in r²SCAN."]}, "run_times": {"relaxation_and_ground_state": ["The learned potential PET-OMat, first guess at the structure, which DFT may not use (8 atoms): 7 s on 4 vCPUs (Intel Xeon).", "r²SCAN single point, 11 runs: from 9 s (8 atoms, 288 k-points, light settings) to 42 s (16 atoms, 128 k-points, spin-polarised, light settings) on 4 vCPUs (AMD EPYC), summing to 3.7 min.", "r²SCAN single point, 12 runs (spin-polarised): from 10 s (16 atoms, 144 k-points, light settings) to 33 s (16 atoms, 384 k-points) on 16 vCPUs (AMD EPYC), summing to 2.6 min.", "r²SCAN relaxation, 3 runs (spin-polarised): from 12 s (8 atoms, 324 k-points, 4 steps) to 35 s (16 atoms, 192 k-points, 5 steps) on 16 vCPUs (AMD EPYC), summing to 74 s.", "r²SCAN single point with band energies (8 atoms, 800 k-points, bands at 342 k-points, spin-polarised): 18 s on 16 vCPUs (AMD EPYC).", "Together these used 82 vCPU-minutes."]}}